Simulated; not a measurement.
{"formula": "Ca3ScZr2As6", "space_group": "C2/m", "property": "optical response and colour of a metal", "method": {"name": "r²SCAN", "program": "dft", "known_error": "In our tests on 21 metals, its reflectance near 633 nm missed the measured one by 4 percentage points in the median, but by 19 to 28 in copper, TiN and AuAl₂, and in an earlier test by 38 in VN."}, "notes": ["The spectrum is that of independent particles, without local fields or spin–orbit coupling. The free electrons' damping isn't calculated, but taken as 0.1 eV. The transitions between bands are smeared by 0.1 eV, and their lifetimes, which would smooth peaks and dips, are left out.", "A reflectance is a flat surface's at normal incidence, and the colour is that of its mirror reflection in daylight. They and ε are means over polarisations. The film is free-standing and has that mean ε, and the sunlight is AM1.5G. The sphere is far smaller than the wavelength, and a value for a range is a mean over photon energy. The dip is the lowest clear local minimum from 390 to 750 nm, and its place is only rough.", "The lowest plasmon is taken as the first energy at which ε₁ rises through zero with an ε₂ under 2, or under 5 if that zero is sharp. The strongest peak of energy loss can lie far higher. Over 8 eV ε₁ often grazes zero, so the plasmon can be many eV wide, and another zero could have counted. Its energy hasn't been tested against measurement."], "values": {"unscreened_plasma_energy_of_free_electrons_eV": 2.7, "least_unscreened_plasma_energy_over_polarisations_eV": 2.11, "polarisation_of_plasmon_and_onset": "in the direction in which the crystal conducts best", "lowest_plasmon_eV": 16.41, "interband_onset_eV": null, "reflectance_percent": {"450 nm": 27, "550 nm": 42, "633 nm": 43, "650 nm": 43}, "permittivity_at_633_nm": {"ε1": 3.6, "ε2": 13}, "dip_in_reflectance": {"wavelength_nm": 450, "reflectance_percent": 27}, "interband_ε2": {"0.5 eV": 17, "0.75 eV": 9.8, "1 eV": 8.2, "1.25 eV": 15, "1.5 eV": 14, "2 eV": 13, "3 eV": 5.8, "5 eV": 10}, "colour_CIELAB": {"L*": 70, "a*": -2, "b*": 18, "C*": 18}, "sunlight_absorbed_by_an_opaque_piece_percent": 60, "daylight_through_a_10_nm_film_percent": 41, "width_of_hyperbolic_range_eV": 0.0, "absorption_of_a_small_sphere_in_water_um2_per_um3": {"400 to 700 nm": 18, "700 to 1350 nm": 6.0}, "mean_interband_ε2_from_800_to_2500_nm": 12}, "structure": {"cell": {"a": 6.884, "b": 11.909, "c": 7.165, "beta": 108.65}, "sites": [["Ca", "2a", 0, 0, 0], ["Ca", "4g", 0, 0.3336, 0], ["Sc", "2d", 0, 0.5, 0.5], ["Zr", "4h", 0, 0.1669, 0.5], ["As", "4i", 0.24, 0, 0.7251], ["As", "8j", 0.2425, 0.3325, 0.7249]], "relaxed_in": "r²SCAN", "starting_structure": "a calculated one from the Alexandria database"}, "ground_state": {"method": "r²SCAN", "program": "dft", "energy_above_hull_meV_per_atom": 21, "magnetic_order": "none"}, "notes_on_the_results": {"notes": ["The free electrons' plasma energy is 2.70 eV (3.0 along a, 3.0 along b and 2.1 perpendicular to the ab plane). The plasmon is given for light polarised in the direction in which the crystal conducts best. That polarisation's ε₁ first rises through zero at 0.82 eV, but with an ε₂ of 10 that is too damped to count as a plasmon. The lowest zero that is sharp, or has little loss, is the plasmon at 16.41 eV.", "Up to 8 eV, the mean ε₂ of the transitions between bands has local peaks of 17 at 0.5 eV, 15 at 1.4 eV, 10 at 4.8 eV and 6.4 at 7.7 eV. For light polarised in the direction in which the crystal conducts best, the ε₂ of the transitions between bands is already over 1 at 0.3 eV, the lowest energy that is looked at, so no onset is given. A clear window, in which it stays under 1 just above the plasmon, is looked for only where the plasmon lies under 5 eV.", "At 633 nm, by axis, ε is 2.4 + 16i along b, 2.9 + 16i along a and 5.6 + 8.8i perpendicular to the ab plane. Depending on the polarisation, the reflectance runs from 34 to 47%, a contrast of 14 points by the unrounded values.", "Between 0.5 and 5 eV, a small sphere of it in water absorbs with its most prominent peak at 2.45 eV, where its cross-section for each volume is 25 μm² per μm³ and ε is −0.44 + 6.8i for the polarisation that absorbs most. By 5 eV that cross-section has risen further, to 43. The sphere's plasmon needs ε₁ near −3.5 and a small ε₂.", "From 0.45 eV to 0.82 eV, ε₁ is negative for one polarisation and positive for another, and that is the widest of several such stretches. But to count as hyperbolic it has to be larger in size than ε₂ in both, and no such range is 0.05 eV wide. Within that stretch it comes nearest at 0.69 eV, where ε is −6.3 + 16i along a and 3.6 + 9.3i perpendicular to the ab plane."]}, "run_times": {"this_property": ["r²SCAN single point with independent-particle optics (12 atoms, 240 k-points, 186 bands, k·p interpolation between the k-points): 84 s on 16 vCPUs (AMD EPYC)."]}}